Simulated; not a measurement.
{"material": "amorphous SiO₂/largely crystalline HfO₂ with an oxide layer of 75% V and 25% Nb", "family": "dipole layers between amorphous silica and largely crystalline hafnia", "design": {"dopant": "V", "codopant": "Nb", "share": 25}, "added_cations_1e14_per_cm2": {"Nb": 1.81, "V": 5.44}, "method": "Learned potentials made this structure. NEP89 quenched the two films, and PET-MAD relaxed them, and then, with every mass set to 25 u, melted the middle of the stack at 5000 K, held it at 3200 K for 4.5 ps, cooled it to 1400 K in 9 ps and then to 100 K, and relaxed it. r²SCAN at 500 eV (PAW, Γ point, dipole correction) then relaxed it for up to 12 steps, towards 0.12 eV/Å. Atoms tagged 0 stayed where the potentials put them, and those tagged 2 moved as one body. The undoped stacks' and crystalline oxides' values were calculated beforehand in the DFT code, with the same PAW files. A threshold shift is the vacuum step of a blank, which is the same stack with a layer of HfO₂, less this stack's.", "check_against_measurements": "This method missed its check: for six elements, differences between mean shifts were 0.32 V off, where 0.25 was allowed and predicting no change gives 0.44. That supports a large change's direction, and not its size. The other quantities are unchecked. No measured shift was compared for Nb. No measured shift was compared for V.", "limits": "There is no silicon channel, gate metal or fixed charge, and the layer was put at the interface by hand. The potentials have no explicit long-range electrostatics. PET-MAD's energies favour large dipoles more than r²SCAN's do, so it probably exaggerates differences between layers. The slab's free faces can set its gap. The melt's height is fixed by an assumed volume for each oxide, which the added thickness mostly repeats.", "note": "This is one small glass. Its step scatters from glass to glass by 0.6 to 1.2 V, depending on the layer, so only the mean of many is a prediction. A state's shares are as the DFT code divides it among the atoms, and another division would give other shares.", "zero_of_the_shifts": "The blank only adds HfO₂ to HfO₂, which should shift nothing, yet its vacuum step lies 0.26 ± 0.05 V from that of the stack with no layer, for an unknown cause. So the zero of these shifts is unsure by about that much, and those from the blank were mostly more negative than the measured ones.", "threshold_shift_of_all_cells_V": {"mean": -0.271, "standard_error": 0.072, "cells": 125, "mean_from_the_stack_with_no_layer": -0.012}, "r2SCAN": {"vacuum_step_hafnia_less_silica_eV": -1.569, "slab_gap_eV": 2.241, "highest_filled_state_shares": {"Si": 0.0, "O": 0.95, "Hf": 0.04, "V": 0.0, "Nb": 0.0}, "lowest_empty_state_shares": {"Si": 0.0, "O": 0.22, "Hf": 0.03, "V": 0.76, "Nb": 0.0}, "threshold_shift_V": -0.573, "largest_force_left_eV_per_angstrom": 0.067, "dopants": {"Nb": {"effective_coordination_number": 4.76, "oxygen_bond_angstrom": 1.937, "share_of_its_oxygens_on_Si": 0.0, "share_of_its_oxygens_on_Hf": 0.91}, "V": {"effective_coordination_number": 4.01, "oxygen_bond_angstrom": 1.733, "share_of_its_oxygens_on_Si": 0.24, "share_of_its_oxygens_on_Hf": 0.64}}, "Si_O_Si_bridges": 43, "oxygens_on_one_Si": 10, "O_O_bonds": 0}, "structure_from_the_learned_potentials": {"cell_angstrom": [10.5, 10.5, 30.0], "elements": "Si Si O O O Si O Si Si O O Si O O Si O O O O O O Si O O Si Si Si Si O O O Si O O O O Si O Si O O O O O Si O O O Si O O Si O Si O O Si O O O Si O Si O O O O O Si O Si O Hf O Hf O O O O O O O O O Hf Hf Hf Hf O O O O O O O Hf Hf Hf O O O O O Hf Hf O O O O Hf O Hf O O O Hf O Hf Hf O Hf O O Hf O O O O Hf Hf Hf O Hf O O O O O Hf O Hf O O O O O O V V V O O O O V O O O O O V V O O O Nb O O Nb O O O", "tags": "1101001110111000010010110100001001100010000000110111110001011111001110111111111111212121212221121122212222212222121221221212122121211121211112221111111111111111111111111111", "positions_angstrom": [[8.145, 6.238, 12.083], [5.721, 7.555, 9.517], [6.332, 1.3, 5.205], [3.646, 4.405, 11.891], [5.314, 8.679, 8.412], [4.929, 1.329, 6.058], [4.704, 1.983, 11.787], [7.645, 3.746, 10.518], [2.916, 10.014, 13.73], [9.841, 3.925, 6.932], [6.069, 3.967, 10.856], [8.532, 1.128, 14.707], [1.093, 3.687, 11.494], [1.359, 10.039, 5.451], [8.41, 9.022, 7.399], [3.289, 8.158, 5.632], [5.456, 6.79, 6.428], [8.484, 4.869, 11.311], [3.045, 9.826, 7.644], [9.927, 9.384, 6.97], [4.505, 6.621, 10.022], [8.284, 3.799, 7.393], [2.477, 1.797, 10.323], [9.251, 6.804, 16.29], [10.483, 0.13, 6.096], [2.202, 7.012, 13.765], [7.74, 1.018, 5.979], [6.879, 6.454, 7.122], [4.402, 2.863, 6.138], [0.426, 1.409, 6.967], [10.461, 1.332, 10.982], [3.821, 6.833, 6.411], [3.861, 0.31, 5.368], [5.372, 6.656, 16.549], [6.387, 4.119, 17.493], [8.003, 7.577, 6.794], [0.567, 2.962, 7.358], [3.082, 6.84, 7.889], [1.0, 2.444, 10.438], [7.867, 2.301, 6.966], [8.279, 9.181, 8.991], [9.19, 0.723, 5.225], [6.716, 6.516, 8.742], [3.444, 5.372, 5.784], [4.472, 10.071, 8.418], [1.948, 3.514, 6.784], [9.12, 1.338, 13.222], [4.328, 0.034, 9.952], [2.856, 9.693, 6.014], [9.122, 6.135, 13.405], [8.005, 2.244, 10.994], [3.449, 5.814, 9.073], [6.42, 8.416, 10.687], [8.992, 1.14, 11.635], [8.104, 3.951, 8.985], [0.556, 2.949, 8.976], [3.469, 4.04, 6.734], [2.164, 8.601, 13.524], [7.447, 10.14, 6.761], [4.396, 9.886, 14.439], [5.025, 3.553, 12.041], [3.065, 0.059, 12.232], [2.151, 4.916, 11.523], [1.68, 6.1, 12.522], [3.98, 4.497, 8.239], [5.157, 0.792, 7.592], [2.188, 5.474, 9.997], [8.4, 10.159, 11.365], [3.653, 0.984, 11.07], [7.414, 4.981, 6.698], [7.997, 8.832, 10.561], [8.697, 7.514, 11.21], [5.711, 3.487, 19.379], [7.327, 10.498, 14.598], [7.261, 0.831, 20.684], [5.84, 2.414, 21.172], [9.497, 2.759, 21.134], [9.213, 0.229, 20.937], [4.384, 4.55, 15.754], [0.759, 5.408, 18.918], [1.68, 0.854, 17.427], [2.487, 5.443, 20.759], [2.381, 9.571, 24.787], [0.63, 2.765, 19.189], [2.379, 2.887, 23.261], [2.294, 3.926, 19.494], [5.879, 8.136, 23.267], [7.289, 6.102, 20.676], [4.129, 6.732, 22.781], [5.848, 7.66, 21.107], [9.381, 9.567, 24.792], [7.629, 9.254, 22.974], [2.379, 1.511, 24.734], [9.435, 5.717, 20.736], [4.178, 1.972, 19.092], [4.131, 0.222, 24.358], [6.041, 3.217, 15.607], [9.549, 4.095, 19.589], [2.38, 6.761, 24.736], [0.63, 9.254, 22.971], [0.632, 6.733, 22.78], [2.526, 6.188, 16.884], [0.629, 4.004, 22.968], [5.88, 2.888, 23.261], [7.631, 0.22, 24.36], [2.377, 4.319, 24.788], [7.628, 6.734, 22.78], [7.81, 2.445, 15.24], [4.128, 1.483, 22.777], [7.63, 5.471, 24.36], [0.632, 1.482, 22.776], [9.38, 2.887, 23.261], [7.124, 5.166, 15.34], [5.881, 4.316, 24.79], [9.768, 0.686, 15.675], [4.129, 5.471, 24.362], [7.631, 1.483, 22.777], [5.58, 6.05, 14.312], [0.63, 5.47, 24.359], [9.38, 6.758, 24.734], [0.436, 1.24, 20.602], [4.13, 4.005, 22.973], [9.024, 4.507, 17.643], [9.38, 8.137, 23.265], [1.526, 7.977, 18.992], [4.133, 9.257, 22.97], [9.38, 1.507, 24.73], [3.575, 9.834, 18.225], [2.381, 8.137, 23.264], [3.85, 0.993, 20.803], [0.631, 0.222, 24.357], [5.567, 3.829, 13.563], [0.72, 7.046, 17.338], [5.464, 10.405, 20.321], [5.879, 9.565, 24.795], [4.16, 6.862, 18.854], [9.38, 4.317, 24.788], [2.443, 2.672, 21.099], [5.38, 0.461, 18.065], [6.628, 6.274, 12.606], [0.805, 6.808, 20.58], [5.881, 1.505, 24.728], [7.63, 4.005, 22.971], [5.877, 6.756, 24.736], [5.267, 1.634, 16.49], [1.005, 6.801, 14.925], [9.65, 7.891, 18.536], [9.757, 7.16, 14.617], [4.115, 5.656, 17.091], [9.299, 9.181, 19.608], [1.362, 8.898, 16.766], [9.663, 8.185, 21.081], [6.366, 7.982, 14.577], [7.273, 6.575, 18.716], [0.966, 1.217, 15.863], [6.013, 9.486, 16.795], [7.699, 9.63, 19.34], [5.395, 5.187, 20.627], [6.876, 1.692, 18.898], [2.016, 0.532, 14.6], [1.883, 9.714, 18.203], [5.994, 9.505, 15.107], [0.112, 10.279, 19.016], [7.554, 4.198, 19.937], [2.152, 0.106, 20.419], [4.138, 6.831, 20.625], [3.699, 6.611, 14.101], [1.004, 2.792, 15.745], [7.67, 5.61, 17.155], [2.55, 7.889, 21.206], [3.946, 4.361, 18.434], [9.556, 8.669, 14.207]]}, "structure_after_r2SCAN": {"cell_angstrom": [10.5, 10.5, 30.0], "elements": "Si Si O O O Si O Si Si O O Si O O Si O O O O O O Si O O Si Si Si Si O O O Si O O O O Si O Si O O O O O Si O O O Si O O Si O Si O O Si O O O Si O Si O O O O O Si O Si O Hf O Hf O O O O O O O O O Hf Hf Hf Hf O O O O O O O Hf Hf Hf O O O O O Hf Hf O O O O Hf O Hf O O O Hf O Hf Hf O Hf O O Hf O O O O Hf Hf Hf O Hf O O O O O Hf O Hf O O O O O O V V V O O O O V O O O O O V V O O O Nb O O Nb O O O", "tags": "1101001110111000010010110100001001100010000000110111110001011111001110111111111111212121212221121122212222212222121221221212122121211121211112221111111111111111111111111111", "positions_angstrom": [[8.243, 6.195, 12.053], [5.728, 7.558, 9.517], [6.332, 1.3, 5.205], [3.723, 4.33, 11.862], [5.314, 8.679, 8.412], [4.929, 1.329, 6.058], [4.756, 1.913, 11.794], [7.716, 3.701, 10.521], [3.05, 9.917, 13.676], [9.841, 3.925, 6.932], [6.143, 3.899, 10.862], [8.703, 1.054, 14.657], [1.155, 3.615, 11.499], [1.359, 10.039, 5.451], [8.41, 9.022, 7.399], [3.289, 8.158, 5.632], [5.456, 6.79, 6.428], [8.578, 4.816, 11.3], [3.045, 9.826, 7.644], [9.927, 9.384, 6.97], [4.511, 6.623, 10.025], [8.284, 3.799, 7.393], [2.546, 1.794, 10.27], [9.401, 6.711, 16.259], [10.483, 0.13, 6.096], [2.36, 6.9, 13.764], [7.74, 1.018, 5.979], [6.879, 6.454, 7.122], [4.402, 2.863, 6.138], [0.426, 1.409, 6.967], [10.547, 1.246, 10.912], [3.821, 6.833, 6.411], [3.861, 0.31, 5.368], [5.584, 6.569, 16.533], [6.608, 3.965, 17.455], [8.003, 7.577, 6.794], [0.567, 2.962, 7.358], [3.082, 6.84, 7.889], [1.053, 2.404, 10.405], [7.867, 2.301, 6.966], [8.279, 9.181, 8.991], [9.19, 0.723, 5.225], [6.716, 6.516, 8.742], [3.444, 5.372, 5.784], [4.472, 10.071, 8.418], [1.948, 3.514, 6.784], [9.297, 1.292, 13.182], [4.356, -0.001, 9.957], [2.856, 9.693, 6.014], [9.241, 6.11, 13.366], [8.11, 2.205, 10.985], [3.461, 5.816, 9.071], [6.445, 8.403, 10.692], [9.094, 1.085, 11.601], [8.104, 3.951, 8.985], [0.556, 2.949, 8.976], [3.469, 4.04, 6.734], [2.339, 8.483, 13.493], [7.447, 10.14, 6.761], [4.581, 9.807, 14.277], [5.095, 3.481, 12.032], [3.043, 0.035, 12.197], [2.224, 4.835, 11.511], [1.795, 6.011, 12.532], [3.98, 4.497, 8.239], [5.157, 0.792, 7.592], [2.218, 5.433, 10.003], [8.451, 10.118, 11.376], [3.68, 0.958, 11.057], [7.414, 4.981, 6.698], [8.024, 8.807, 10.554], [8.741, 7.478, 11.166], [5.942, 3.311, 19.327], [7.504, 10.416, 14.512], [7.473, 0.627, 20.618], [6.054, 2.191, 21.128], [9.697, 2.522, 21.083], [9.422, -0.005, 20.919], [4.574, 4.46, 15.755], [0.991, 5.19, 18.876], [1.811, 0.684, 17.415], [2.71, 5.221, 20.702], [2.604, 9.312, 24.76], [0.854, 2.549, 19.163], [2.602, 2.628, 23.234], [2.536, 3.695, 19.451], [6.101, 7.877, 23.24], [7.526, 5.878, 20.653], [4.352, 6.474, 22.754], [6.079, 7.435, 21.098], [9.603, 9.308, 24.765], [7.852, 8.996, 22.947], [2.601, 1.252, 24.707], [9.676, 5.47, 20.712], [4.36, 1.832, 19.065], [4.354, -0.037, 24.332], [6.186, 3.11, 15.576], [9.779, 3.884, 19.53], [2.602, 6.502, 24.71], [0.852, 8.995, 22.944], [0.855, 6.474, 22.753], [2.758, 6.103, 16.876], [0.852, 3.745, 22.942], [6.102, 2.629, 23.234], [7.853, -0.039, 24.333], [2.6, 4.06, 24.761], [7.85, 6.476, 22.754], [7.956, 2.352, 15.198], [4.351, 1.224, 22.75], [7.853, 5.212, 24.333], [0.855, 1.224, 22.749], [9.602, 2.628, 23.234], [7.288, 5.061, 15.308], [6.104, 4.057, 24.763], [9.924, 0.611, 15.642], [4.352, 5.212, 24.335], [7.854, 1.224, 22.75], [5.737, 5.95, 14.302], [0.853, 5.211, 24.332], [9.603, 6.499, 24.707], [0.64, 1.019, 20.569], [4.353, 3.746, 22.946], [9.241, 4.37, 17.593], [9.602, 7.878, 23.238], [1.782, 7.794, 18.956], [4.355, 8.998, 22.943], [9.602, 1.248, 24.703], [3.754, 9.688, 18.13], [2.603, 7.878, 23.237], [4.068, 0.803, 20.763], [0.853, -0.037, 24.33], [5.664, 3.754, 13.543], [0.918, 6.879, 17.302], [5.661, 10.22, 20.225], [6.102, 9.306, 24.768], [4.41, 6.69, 18.849], [9.603, 4.058, 24.761], [2.655, 2.451, 21.079], [5.537, 0.318, 17.989], [6.728, 6.207, 12.578], [1.02, 6.582, 20.524], [6.103, 1.246, 24.702], [7.853, 3.746, 22.944], [6.1, 6.497, 24.709], [5.405, 1.539, 16.46], [1.166, 6.684, 14.925], [9.903, 7.614, 18.591], [9.92, 7.081, 14.595], [4.338, 5.568, 17.1], [9.511, 8.954, 19.621], [1.504, 8.73, 16.746], [9.866, 7.95, 21.078], [6.548, 7.891, 14.517], [7.481, 6.382, 18.706], [1.134, 1.102, 15.865], [6.158, 9.393, 16.676], [7.917, 9.394, 19.326], [5.632, 4.97, 20.602], [7.079, 1.49, 18.83], [2.185, 0.368, 14.644], [2.063, 9.52, 18.191], [6.162, 9.425, 14.988], [0.297, 10.063, 18.99], [7.788, 3.981, 19.893], [2.376, -0.097, 20.335], [4.364, 6.612, 20.615], [3.848, 6.482, 14.106], [1.236, 2.676, 15.749], [7.889, 5.478, 17.114], [2.767, 7.656, 21.178], [4.171, 4.216, 18.4], [9.753, 8.6, 14.223]]}, "run_times": ["melt and quench of 2 cells with the learned potential PET-MAD, 64 runs (172 atoms): 3,737 to 7,446 s each on 4 vCPUs (AMD EPYC, Intel Xeon).", "r²SCAN relaxation, 128 runs (172 atoms): 113 to 1,363 s each on 16 vCPUs (AMD EPYC, Intel Xeon).", "HSE06 single point, 4 runs (172 atoms): 660 to 1,230 s each on 16 vCPUs (AMD EPYC, Intel Xeon)."]}